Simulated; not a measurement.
{"formula": "SiC", "space_group": "P6_3mc", "property": "Raman spectrum", "method": {"name": "harmonic modes at Γ, from force constants, Born charges and Raman tensors by perturbation theory in r²SCAN, with Placzek's formula for a powder's areas at 532 nm and 300 K, off resonance", "program": "The DFT code, with our own scripts for the modes, their symmetries and their areas", "known_error": "In our tests on 40 insulators, half of 110 measured Raman lines were met within 1.4%, and nine in ten within 7%; the line of largest area was the one that is measured strongest in 8 of 10 crystals (whose spectra we took from memory), and no efficiency was set against a measured one."}, "notes": ["Strongest means of largest area. Widths aren't calculated, and a narrow line may stand taller.", "Stability away from Γ wasn't calculated.", "The remaining notes are on the crystal's structure and ground state.", "The gap in r²SCAN is typically 20 to 30% too narrow, by our tests."], "caution": "Some of these results are doubtful; see the notes after them.", "values": {"lines_allowed_by_symmetry": 16, "strongest_line_cm-1": 790, "strongest_line_percent_of_area": 34, "strongest_line_efficiency_1e-9_per_cm_per_sr": 51, "total_efficiency_1e-9_per_cm_per_sr": 150, "lines": [{"frequency_cm-1": 147, "symmetry": "E2", "area_percent_of_strongest": "<1", "kinetic_energy_and_motion": "Si 71%, C 29%"}, {"frequency_cm-1": 151, "symmetry": "E2", "area_percent_of_strongest": 13, "kinetic_energy_and_motion": "Si 72%, C 28%"}, {"frequency_cm-1": 244, "symmetry": "E1", "area_percent_of_strongest": 4, "kinetic_energy_and_motion": "Si 74%, C 26%"}, {"frequency_cm-1": 508, "symmetry": "A1", "area_percent_of_strongest": 2, "kinetic_energy_and_motion": "Si 82%, C 18%"}, {"frequency_cm-1": 769, "symmetry": "E2", "area_percent_of_strongest": 25, "kinetic_energy_and_motion": "C 74%, Si 26%; stretches Si–C"}, {"frequency_cm-1": 790, "symmetry": "A1", "area_percent_of_strongest": 100, "kinetic_energy_and_motion": "C 70%, Si 30%; stretches Si–C"}, {"frequency_cm-1": 791, "symmetry": "E2", "area_percent_of_strongest": 87, "kinetic_energy_and_motion": "C 72%, Si 28%; stretches Si–C"}, {"frequency_cm-1": 800, "symmetry": "E1", "area_percent_of_strongest": 58, "kinetic_energy_and_motion": "C 70%, Si 30%; stretches Si–C"}], "other_lines_cm-1": [239, 272, 516, 772, 780, 792, 891, 896], "optical_modes_by_where_symmetry_allows_them": {"Raman": "6E2", "Raman and infrared": "5A1 + 5E1", "neither Raman nor infrared": "6B1"}, "mean_electronic_permittivity": 6.61}, "measured": ["Measured: electronic permittivity 6.52 (6H).", "Measured: electronic permittivity 6.7 (6H, 300 K)."], "structure": {"cell": {"a": 3.079, "c": 15.106}, "sites": [["Si", "2a", 0, 0, 0], ["Si", "2b", "1/3", "2/3", 0.1668], ["Si", "2b", "1/3", "2/3", 0.8333], ["C", "2a", 0, 0, 0.3746], ["C", "2b", "1/3", "2/3", 0.0418], ["C", "2b", "1/3", "2/3", 0.7083]], "relaxed_in": "r²SCAN", "starting_structure": "a measured one from the Crystallography Open Database"}, "ground_state": {"method": "r²SCAN", "program": "dft", "energy_above_hull_meV_per_atom": 0, "magnetic_order": "none"}, "notes_on_the_results": {"notes": ["Of the 16 lines, 8 are described in full. What is described has about 97% of the area, and takes in every line that has 3% of the strongest one's area or more.", "The line at 791 cm⁻¹ is 87% as strong as the strongest, so a small error could make them change places.", "Polar modes are given at their transverse frequencies, with only the Raman area that is scattered near those. Their longitudinal and oblique waves scatter at other frequencies, up to 978 cm⁻¹, and are left out of the lines, the total and the shares.", "The remaining notes are on the crystal's structure and ground state.", "One structure of this formula that might lie lower, SiC (a second form in space group R3m, with 98 atoms in its primitive cell), went uncalculated, so the energy above the hull may be too low."]}, "run_times": {"this_property": ["r²SCAN DFPT Γ-point phonons, permittivity and Born charges with their ground state (12 atoms, 128 k-points, 128-point k-mesh for the field's response in a reduced basis): 68 s on 16 vCPUs (Intel Xeon).", "r²SCAN DFPT Raman tensors and χ⁽²⁾ with their ground state (12 atoms, 25 k-points, 1,024-point k-mesh for the field's response in a reduced basis): 4.4 min on 16 vCPUs (AMD EPYC).", "Together these used 88 vCPU-minutes."]}}